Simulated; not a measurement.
{"formula": "Li3Pa2ZrSe6", "space_group": "C2/m", "property": "magnetic ground state among collinear orders", "method": {"name": "r²SCAN", "program": "dft", "known_error": "On compounds of Ce, Yb and the actinides in our tests, it told rightly whether a magnet has a net moment or is an antiferromagnet in 29 of 41, and gave moments to 30 of 43 that have no magnetic order. Its competing phases and elements may have used any of our builds. Put on one zero, their energies agreed within 0.13 meV per atom in nine of ten, but about one magnetic run in fifty ended in another state."}, "notes": ["The moments are spins alone, and a site's is that within a sphere whose radius is about 0.4 of its atom's shortest bond.", "The values with spin–orbit coupling rest on a further run, with no atom moved and the spins started along c. All the others leave it out.", "Few compounds of Pa have been made, so a missing competing phase is likelier than usual.", "A partly filled 5f shell has several states in r²SCAN, and a calculation can end in one that is up to 0.1 eV per atom above the lowest, with another gap and another ranking of the magnetic orders. In our tests, r²SCAN's volumes for metals with moments on uranium, plutonium or americium ran from 6% too small to 15% too large.", "DFT can miss strong correlation in the 5f bands of protactinium, so the real states at the Fermi level may be quite different.", "r²SCAN can give a metal moments that are too large, or that the real one lacks, and can choose the wrong order."], "caution": "Some of these results are doubtful; see the notes after them.", "values": {"magnetic_order": "antiferromagnetic", "kind_of_order_is_decided_in_this_method": true, "net_moment_μB_per_formula_unit": 0.0, "site_moments_μB": {"Pa": [1.32, -1.32], "Zr": [0.51, -0.51]}, "with_spin_orbit": {"sizes_of_spin_moments_μB": {"Pa": 1.23, "Zr": 0.53}}, "without_it_on_the_same_k_points": {"sizes_of_spin_moments_μB": {"Pa": 1.32, "Zr": 0.51}}, "list_of_orders": [{"order": "the ground state's order (spins opposed in none of the Pa–Pa pairs at 3.67 Å, all of the Pa–Zr pairs at 7.13 Å and all of the Pa–Pa pairs at 7.23 Å)", "energy_meV_per_magnetic_atom": -6.4}, {"order": "parallel spins", "energy_meV_per_magnetic_atom": 0}, {"order": "spins opposed in all of the Pa–Pa pairs at 3.67 Å, 2/3 of the Pa–Zr pairs at 7.13 Å and 1/3 of the Pa–Pa pairs at 7.23 Å (0.9 μB on Pa)", "energy_meV_per_magnetic_atom": 94}]}, "structure": {"cell": {"a": 17.619, "b": 3.917, "c": 8.142, "beta": 106.65}, "sites": [["Li", "2a", 0, 0, 0], ["Li", "4i", 0.3374, 0, 0.6625], ["Pa", "4i", 0.327, 0, 0.1524], ["Zr", "2c", 0, 0, 0.5], ["Se", "4i", 0.1562, 0, 0.1012], ["Se", "4i", 0.1635, 0, 0.5772], ["Se", "4i", 0.5009, 0, 0.7393]], "relaxed_in": "r²SCAN", "starting_structure": "a calculated one from the Alexandria database"}, "ground_state": {"method": "r²SCAN", "program": "dft", "energy_above_hull_meV_per_atom": 38}, "notes_on_the_results": {"notes": ["By their coarse meshes of k-points, the list's energies can be several meV off.", "The moments on protactinium are the spins alone, without the orbital moment, which opposes the spin and is usually as large or larger. The real moments on protactinium, and their order, may be quite different, and in many such metals they vanish.", "Spins are parallel out to 7.03 Å, and opposed in all of the Pa–Zr pairs at 7.11 Å and in all of the Pa–Pa pairs at 7.21 Å.", "This is the lowest state found from 15 collinear starts. The list's distances and energies, per Pa or Zr atom, are from rougher runs with fewer k-points, on the structure relaxed from parallel spins. With the two compared states relaxed and with the full k-points, this state lies 6.6 meV per Pa or Zr atom below parallel spins. The list leaves out further states, from +97 up."]}}